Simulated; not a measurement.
{"formula": "Sr2Ca", "space_group": "Cmcm", "property": "plasma frequency and Fermi velocity", "method": {"name": "r²SCAN", "program": "The DFT code and BoltzTraP2 26.3.1", "known_error": "In our tests on 28 metals, its plasma frequencies missed the measured ones by 13% in the median and were mostly too high, most of all in the magnets Fe and FeSn, at 1.7 and 2.6 times the measured."}, "notes": ["BoltzTraP2 interpolated the bands from 1990 irreducible k-points. The sums over the Fermi surface are at 300 K, without spin–orbit coupling. The plasma frequency is Drude's, unscreened. All electrons are taken to have one mean free path λ, which isn't calculated. Correlations that make electrons heavier are left out.", "These are the figures of the magnetic order that is given, and can change much with that order."], "caution": "The crystal's structure or ground state is in some doubt; see the notes after the results.", "values": {"plasma_frequency_eV": 1.3, "rms_fermi_velocity_1e5_m_per_s": 2.88, "resistivity_times_mean_free_path_1e-16_ohm_m2": 93.7, "lowest_plasma_frequency_eV": 0.96, "highest_plasma_frequency_eV": 1.68, "resistivity_times_mean_free_path_along_best_axis_1e-16_ohm_m2": 56.1, "resistivity_times_mean_free_path_along_worst_axis_1e-16_ohm_m2": 170}, "structure": {"cell": {"a": 4.187, "b": 21.771, "c": 6.807}, "sites": [["Sr", "4c", 0, 0.0572, 0.25], ["Sr", "4c", 0, 0.3845, 0.25], ["Ca", "4c", 0, 0.7232, 0.25]], "relaxed_in": "r²SCAN", "starting_structure": "a calculated one from the Alexandria database"}, "ground_state": {"method": "r²SCAN", "program": "dft", "energy_above_hull_meV_per_atom": 0, "magnetic_order": "ferrimagnetic"}, "notes_on_the_results": {"notes": ["The plasma frequency is 1.68 eV along c, 1.14 along a and 0.96 along b, with a root mean square of 1.30.", "The resistivity times λ is 56.1 × 10⁻¹⁶ Ω m² along c, 120 along a and 170 along b, with a harmonic mean of 93.7.", "The mean plasma frequency is 0.38 eV for the spin of the positive moments and 1.24 eV for the spin of the negative moments, which add in squares. In these sums the two spins have 0.08 and 0.32 states per eV and atom, with root-mean-square velocities of 1.90 and 3.07 × 10⁵ m/s. With one relaxation time, the current's spin polarisation is 83%, in favour of the spin of the negative moments.", "The remaining notes are on the crystal's structure and ground state.", "DFT often gives a metal weak moments that the real one lacks, so this one's may not be real."]}, "run_times": {"this_property": ["r²SCAN single point with band energies, 10 runs (6 atoms, 336 k-points, spin-polarised): from 16 s (bands at 307 k-points) to 78 s (bands at 320 k-points) on 16 vCPUs, summing to 7.8 min.", "BoltzTraP2, band interpolation and Boltzmann transport, 5 runs (6 atoms): from 3 s (13 bands, 62 irreducible k-points) to 29 s (14 bands, 1,990 irreducible k-points) on 4 vCPUs (AMD EPYC), summing to 50 s.", "Together these used 2.1 vCPU-hours."]}}